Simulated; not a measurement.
{"formula": "KYbP2O7", "space_group": "P2_1/c", "property": "orbital make-up of the electronic states", "method": {"name": "r²SCAN, with Löwdin's projections of the states", "program": "our DFT code", "known_error": "In our tests on 61 crystals, our DFT code and VASP agreed within 0.05 eV on a centre and 1 point on a share nine times in ten, but another choice of orbitals often changes a share by 10 to 60% of itself, and typically moves a centre by 0.1 eV, or by 0.3 for an early metal's d and 0.7 for a metal's p."}, "notes": ["Our DFT code projects the states on free atoms' orbitals, made orthogonal by Löwdin's method, and our own script averages over energy, so counts and shares are approximate.", "A shell's centre is the mean energy of the middle 80% of its filled states, over all its element's atoms, and its marks are the means around their 10% and 90% points. Its count includes its share of the bonds, so a formally empty shell has one too.", "What a shell has below the lowest energy that is counted, as in the 2s bands of N, O and F, is left out, so its count can be short.", "Energies are from the valence-band top, and states are counted down to −12 eV, or −17 for K 3p. A shell may have gaps between its marks, so its centre is a mean and needn't be a level. Weight in a distant band can pull a mark far out, and the centre too.", "The shares of the highest filled and the lowest empty state are means over any states that are degenerate with them. Those within 0.3 eV can differ, since a flatter band nearby can outweigh that state.", "The rest of the states lies in shells that aren't named, such as most elements' outer s, or in no orbital, as between the atoms. Most metals' empty p shells aren't projected on, so their neighbours' counts and shares take in part of that weight.", "The d shell of Yb is wide enough to take in part of the neighbours' states, so its weight in the filled states can be too high.", "These states are calculated without spin–orbit coupling, which would split Yb 4f.", "The remaining notes are on the crystal's structure and ground state.", "r²SCAN binds trivalent Yb too weakly, by about 0.6 eV for each Yb atom beyond its usual error, and divalent YbCl₂ by 0.4, in our tests against measurement. It also puts Yb's filled 4f levels too high, which narrows the gap of a compound of divalent Yb or closes it.", "Beside the open 4f shell of trivalent Ce, Eu or Yb, the gap in r²SCAN usually opens at the 4f levels, and was 4 to 8 times too narrow in our tests on five oxides.", "With spin–orbit coupling a gap in r²SCAN is usually too narrow, so it needn't be nearer the real one than the gap without.", "r²SCAN can choose the wrong magnetic order, or give one to a crystal that really has none."], "caution": "The crystal's structure or ground state is in some doubt; see the notes after the results.", "values": {"filled_shells": {"K 3p": {"electrons_per_atom": 6.0, "centre_eV": -11.72, "lower_mark_eV": -11.8, "upper_mark_eV": -11.7}, "Yb 5d": {"electrons_per_atom": 1.2, "centre_eV": -3.83, "lower_mark_eV": -6.8, "upper_mark_eV": -1.4}, "Yb 4f": {"electrons_per_atom": 13.0, "centre_eV": -1.27, "lower_mark_eV": -2.4, "upper_mark_eV": -0.3}, "P 3p": {"electrons_per_atom": 1.1, "centre_eV": -5.44, "lower_mark_eV": -8.6, "upper_mark_eV": -2.8}, "O 2p": {"electrons_per_atom": 5.0, "centre_eV": -3.04, "lower_mark_eV": -6.5, "upper_mark_eV": -0.9}}, "shares_within_0.3_eV_of_the_valence_band_top_percent": {"Yb 4f": 84, "O 2p": 15, "the rest": 1}, "shares_within_0.3_eV_of_the_conduction_band_bottom_percent": {"Yb 4f": 93, "O 2p": 6, "the rest": 1}, "shares_of_the_highest_filled_state_percent": {"Yb 4f": 71, "O 2p": 28, "the rest": 1}, "shares_of_the_lowest_empty_state_percent": {"Yb 4f": 97, "O 2p": 2, "the rest": 1}, "other_spins_edge_below_the_valence_band_top_eV": 0.45, "other_spins_edge_above_the_conduction_band_bottom_eV": 4.44, "top_and_bottom_have_opposite_spins": false}, "structure": {"cell": {"a": 7.543, "b": 10.844, "c": 8.601, "beta": 107.43}, "sites": [["K", "4e", 0.1715, 0.1792, 0.0686], ["Yb", "4e", 0.2323, 0.5951, 0.2532], ["P", "4e", 0.131, 0.6028, 0.8139], ["P", "4e", 0.4461, 0.6437, 0.6939], ["O", "4e", 0.0124, -0.0017, 0.2099], ["O", "4e", 0.0717, 0.7298, 0.74], ["O", "4e", 0.1344, 0.5962, 0.9893], ["O", "4e", 0.3337, 0.6132, 0.5207], ["O", "4e", 0.3404, 0.5775, 0.8104], ["O", "4e", 0.3612, 0.087, 0.7572], ["O", "4e", 0.4581, 0.7197, 0.2358]], "relaxed_in": "r²SCAN", "starting_structure": "a measured one from the Crystallography Open Database"}, "ground_state": {"method": "r²SCAN", "program": "our DFT code", "energy_above_hull_meV_per_atom": 0, "magnetic_order": "ferromagnetic", "kind_of_order_is_decided_in_this_method": false}, "notes_on_the_results": {"notes": ["The highest energy at which K 3p holds most of the states is −11.66 eV, and the next band begins 1.70 eV above that.", "The remaining notes are on the crystal's structure and ground state.", "The magnetic order is undecided, since the lowest states are too close to rank with confidence.", "The gap depends on the order: in r²SCAN and on the same k-points, another state, with opposed spins and no net moment, has a gap that is 0.07 eV wider.", "The ground state's band edges weren't searched for again with spin–orbit coupling, so its gap with that may be too wide."]}, "run_times": {"this_property": ["Our DFT code, r²SCAN single point with density of states (44 atoms, 48 k-points, 280-point k-mesh for the density of states, spin-polarised): 8.9 min on 16 vCPUs (AMD EPYC)."]}}